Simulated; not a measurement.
{"formula": "Sc2PtGa2", "space_group": "P4/mbm", "property": "electric field gradients and quadrupole couplings", "method": {"name": "r²SCAN", "program": "dft", "known_error": "These runs use's own PAW data, which differ from the ground state's."}, "notes": ["The gradients are for atoms at rest. Vzz is the tensor's principal value of largest size. A coupling is the size of eQVzz/h, for the isotope's tabulated quadrupole moment Q (Stone, IAEA, INDC(NDS)-0833, 2021).", "Spin–orbit coupling is left out, which can move the gradients at and beside Pt. In our tests it moved some heavy elements' by next to nothing, and Bi's in Bi₂Se₃ by over half.", "We haven't compared a gradient at Pt with measurement, so the known error doesn't cover it."], "caution": "Some of these results are doubtful; see the notes after them.", "values": {"sites": {"Sc": {"Vzz_1e21_V_per_m2": -2.73, "asymmetry": 0.08, "isotope": "45Sc", "quadrupole_coupling_size_MHz": 14.5, "highest_NQR_line_MHz": 3.11}, "Pt": {"Vzz_1e21_V_per_m2": 23.2, "asymmetry": 0.0, "Vzz_axis": "along c"}, "Ga": {"Vzz_1e21_V_per_m2": -2.37, "asymmetry": 0.76, "isotope": "69Ga", "quadrupole_coupling_size_MHz": 9.79, "highest_NQR_line_MHz": 5.35}}}, "structure": {"cell": {"a": 6.626, "c": 4.049}, "sites": [["Sc", "4g", 0.1712, 0.6712, 0], ["Pt", "2b", 0, 0, 0.5], ["Ga", "4h", 0.3673, 0.8673, 0.5]], "relaxed_in": "r²SCAN", "starting_structure": "a calculated one from the Open Quantum Materials Database"}, "ground_state": {"method": "r²SCAN", "program": "dft", "energy_above_hull_meV_per_atom": 40, "magnetic_order": "none"}, "notes_on_the_results": {"notes": ["By Löwdin's projections in the DFT code, Pt's d orbitals hold 8.97 electrons, and dxy + dx²−y² − (dxz + dyz)/2 − dz² is −0.19, with z along the axis of Vzz. These counts move charge from anions to cations, so they compare only between sites with like neighbours, and to about 0.03 electron. A positive imbalance makes Vzz more positive, but uneven p orbitals, which aren't counted, often outweigh it.", "The gradient at Pt is what is left of large parts that cancel.", "At Sc and Ga, a coarser mesh of k-points may change the gradient by up to a quarter, or by 0.04 × 10²¹ V/m² where it is small."]}, "run_times": {"this_property": ["r²SCAN single point with electric field gradients (10 atoms, 2,268 k-points): 62 s on 4 vCPUs (Intel Xeon).", "r²SCAN single point with electric field gradients on a coarser k-mesh as a check (10 atoms, 1,024 k-points): 24 s on 4 vCPUs (Intel Xeon).", "r²SCAN single point (10 atoms, 504 k-points): 29 s on 4 vCPUs (AMD EPYC).", "Together these used 7.7 vCPU-minutes."]}}